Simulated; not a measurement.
{"formula": "Sr3PdBi3", "space_group": "C2/m", "property": "electric field gradients and quadrupole couplings", "method": {"name": "r²SCAN+rVV10", "program": "our DFT code", "known_error": "In our tests on 74 crystals, 83 quadrupole couplings of various elements lay typically 10% from the measured ones, and within 25% four times in five, though small ones can be far off."}, "notes": ["The gradients are for atoms at rest. Vzz is the tensor's principal value of largest size. A coupling is the size of eQVzz/h, for the isotope's tabulated quadrupole moment Q (Stone, IAEA, INDC(NDS)-0833, 2021, and for Bi arXiv:2503.19488). A site's number counts its element's sites in the structure's order. The gradients are calculated with harder PAW data than usual, which can change the gradients at elements other than Bi by about a tenth.", "Spin–orbit coupling is left out, which can move the gradients at and beside Bi. In our tests it moved some heavy elements' by next to nothing, and Bi's in Bi₂Se₃ by over half.", "The gradient at Pd is what is left of large parts that cancel. In our repeats of gradients over 0.3 × 10²¹ V/m² that passed our other checks, our DFT code's and VASP's sizes differed by over a quarter at 3 of 36 sites of Pd and 12 of 55 of Pt."], "caution": "Some of these results are doubtful; see the notes after them.", "values": {"sites": {"Sr1": {"Vzz_1e21_V_per_m2": 2.53, "asymmetry": 0.39, "isotope": "87Sr", "quadrupole_coupling_size_MHz": 18.7, "highest_NQR_line_MHz": 3.07}, "Sr2": {"Vzz_1e21_V_per_m2": -1.7, "asymmetry": 0.81, "isotope": "87Sr", "quadrupole_coupling_size_MHz": 12.5, "highest_NQR_line_MHz": 1.98}, "Sr3": {"Vzz_1e21_V_per_m2": 2.62, "asymmetry": 0.89, "isotope": "87Sr", "quadrupole_coupling_size_MHz": 19.3, "highest_NQR_line_MHz": 3.0}, "Pd": {"Vzz_1e21_V_per_m2": 3.71, "asymmetry": 0.56, "isotope": "105Pd", "quadrupole_coupling_size_MHz": 59.2, "highest_NQR_line_MHz": 16.9}, "Bi1": {"Vzz_1e21_V_per_m2": 95.2, "asymmetry": 0.04, "Vzz_axis": "towards a neighbouring Bi", "isotope": "209Bi", "quadrupole_coupling_size_MHz": 971, "highest_NQR_line_MHz": 162}, "Bi2": {"Vzz_1e21_V_per_m2": 43.4, "asymmetry": 0.32, "Vzz_axis": "at 70° to its shortest bond (to Pd)", "isotope": "209Bi", "quadrupole_coupling_size_MHz": 443, "highest_NQR_line_MHz": 73.2}, "Bi3": {"Vzz_1e21_V_per_m2": 77.7, "asymmetry": 0.43, "Vzz_axis": "at 69° to its shortest bond (to Pd)", "isotope": "209Bi", "quadrupole_coupling_size_MHz": 793, "highest_NQR_line_MHz": 130}}}, "structure": {"cell": {"a": 12.253, "b": 4.742, "c": 16.05, "beta": 105.85}, "sites": [["Sr", "4i", 0.0433, 0, 0.392], ["Sr", "4i", 0.0701, 0, 0.915], ["Sr", "4i", 0.2581, 0, 0.2367], ["Pd", "4i", 0.2611, 0, 0.607], ["Bi", "4i", 0.3425, 0, 0.9185], ["Bi", "4i", 0.3501, 0, 0.4551], ["Bi", "4i", 0.4486, 0, 0.7572]], "relaxed_in": "r²SCAN+rVV10", "starting_structure": "a calculated one from the Alexandria database"}, "ground_state": {"method": "r²SCAN+rVV10", "program": "our DFT code", "energy_above_hull_meV_per_atom": 60, "magnetic_order": "none"}, "notes_on_the_results": {"notes": ["By Löwdin's projections, Bi1's p orbital along the axis of Vzz holds 0.95 electrons, and the two across it 1.37 each on average; Bi2's p orbital along the axis of Vzz holds 1.06 electrons, and the two across it 1.24 each on average; Bi3's p orbital along the axis of Vzz holds 0.99 electrons, and the two across it 1.34 each on average. These counts move charge from anions to cations, so they compare only between sites with like neighbours, and to about 0.03 electron. In our tests such counts followed large changes of a gradient, but not always those of about 10%.", "At Sr1, Sr2, Sr3 and Pd, a coarser mesh of k-points may change the gradient by up to a quarter, or by 0.04 × 10²¹ V/m² where it is small.", "Where the asymmetry is near 1, Vzz's sign and axis say little."]}, "run_times": {"this_property": ["Our DFT code, r²SCAN+rVV10 single point with electric field gradients, 2 runs (14 atoms, 800 eV cutoff): 96 s (225 k-points) and 2.5 min (432 k-points) on 16 vCPUs (Intel Xeon).", "Our DFT code, r²SCAN+rVV10 single point (14 atoms, 225 k-points): 30 s on 16 vCPUs (Intel Xeon).", "Together these used 73 vCPU-minutes."]}}